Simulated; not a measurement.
{"formula": "Sr3Sc4O9", "space_group": "R3", "property": "surface energy and band edges", "of": {"face": "(0 1 -1 5)", "terminations": ["half a plane of O, with ScO2 at 0.44 Å, Sr at 0.87 Å and Sr at 1.02 Å beneath it as cut", "half a plane of O, with Sc at 0.24 Å, O at 0.35 Å, O at 0.76 Å, Sc at 0.86 Å, O at 1.09 Å, ScO2 at 1.51 Å, Sr at 2.00 Å and O at 2.25 Å beneath it as cut"]}, "method": {"name": "r²SCAN on a slab", "program": "dft"}, "notes": ["Those differ slightly, which adds to the error of any difference between the runs, and can by itself fail a check.", "The cut leaves half of one plane on each side, and a face that ends in a whole plane can have very different values.", "The slab's two sides differ, so its energy and stress are their means, and any pair of numbers is in the order of the terminations.", "The slab is bare and stoichiometric. A learned potential (PET-OMat) chose its cut.", "The remaining notes are on the crystal's structure and ground state.", "The gap in r²SCAN is typically 20 to 30% too narrow, by our tests."], "caution": "Some of these results are doubtful; see the notes after them.", "values": {"mean_surface_energy_J_per_m2": null, "ionisation_energy_eV": null, "electron_affinity_eV": null}, "structure": {"cell": {"a": 5.671, "c": 23.6}, "sites": [["Sr", "3a", 0, 0, 0], ["Sr", "3a", 0, 0, 0.1686], ["Sr", "3a", 0, 0, 0.5774], ["Sc", "3a", 0, 0, 0.3029], ["Sc", "3a", 0, 0, 0.4276], ["Sc", "3a", 0, 0, 0.7415], ["Sc", "3a", 0, 0, 0.8669], ["O", "9b", 0.0127, 0.5733, 0.0294], ["O", "9b", 0.1068, 0.3347, 0.9182], ["O", "9b", 0.1151, 0.7735, 0.4763]], "relaxed_in": "r²SCAN", "starting_structure": "a calculated one from the Alexandria database", "slab": {"atoms": 192, "thickness_A": 20.4, "surface_cell": {"a": 11.34, "b": 11.7, "gamma": 76.0}}}, "ground_state": {"method": "r²SCAN", "program": "dft", "energy_above_hull_meV_per_atom": 39, "magnetic_order": "none"}, "notes_on_the_results": {"notes": ["As cut, the slab has an electric field inside, from a polar cut or from charge that passes between its sides, and it wasn't relaxed. Another termination of this face needn't have one. Such a field tilts a slab's levels, and makes its energy depend on its thickness. So its figures are unreliable, and none is given as a value.", "The cut breaks 10.1 Sc–O (2.05 to 2.23 Å) and 10.1 Sr–O (2.50 to 2.93 Å) bonds per nm², besides 7.8 Sr–O (3.18 to 3.30 Å) contacts, for the two new faces together."], "on_the_method": {"known_error": "None applies, since it gives no value."}}, "run_times": {"this_property": ["The learned potential PET-OMat, first guess at the structure, which DFT may not use (16 atoms): 7 s on 4 vCPUs (Intel Xeon).", "The learned potential PET-OMat, screening and relaxations of candidate slabs, 6 runs (at most 128 atoms): from 2.1 min (1 face) to 7.5 min (14 faces) on 16 vCPUs, summing to 22 min.", "r²SCAN single point, 22 runs: from 14 s (32 atoms, 32 k-points) to 12 min (144 atoms, 30 k-points, cell with vacuum) on 16 vCPUs (AMD EPYC), summing to 53 min.", "r²SCAN single point, 6 runs (16 atoms): from 12 s (4×4×4 k-mesh) to 25 s (64 k-points) on 4 vCPUs, summing to 2.1 min.", "r²SCAN single point (192 atoms, 25 k-points, cell with vacuum): 9.1 min on 32 vCPUs (AMD EPYC).", "r²SCAN single point, 2 runs (48 atoms, cell with vacuum): 28 s (16 k-points) and 97 s (100 k-points) on 16 vCPUs (AMD EPYC).", "r²SCAN relaxation in a fixed cell, 4 runs (6 k-points, cell with vacuum): from 49 s (48 atoms, 7 steps) to 78 s (80 atoms, 8 steps) on 16 vCPUs (AMD EPYC), summing to 4.2 min.", "r²SCAN single point with band energies, 2 runs (80 atoms, 8 k-points, bands at 22 k-points, cell with vacuum): 2.0 to 2.5 min each on 16 vCPUs (AMD EPYC).", "r²SCAN single point with band energies, 2 runs (16 atoms, bands at 1 k-point): 7 s (25 k-points) and 9 s (32 k-points) on 4 vCPUs (AMD EPYC).", "HSE06 single point with band energies (16 atoms, 25 k-points, bands at 4 k-points): 15 s on 16 vCPUs (AMD EPYC).", "HSE06 single point (48 atoms, 6 k-points, cell with vacuum): 13 min on 16 vCPUs (AMD EPYC).", "Together these used 31 vCPU-hours.", "These runs were for 10 cuts of its faces together."]}}